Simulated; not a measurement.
{"formula": "Co3Zn5", "space_group": "Fmmm", "property": "orbital make-up of the electronic states", "method": {"name": "r²SCAN, with Löwdin's projections of the states", "program": "our DFT code", "known_error": "In our tests on 61 crystals, our DFT code and VASP agreed within 0.05 eV on a centre and 1 point on a share nine times in ten, but another choice of orbitals often changes a share by 10 to 60% of itself, and typically moves a centre by 0.1 eV, or by 0.3 for an early metal's d and 0.7 for a metal's p."}, "notes": ["Our DFT code projects the states on free atoms' orbitals, made orthogonal by Löwdin's method, and our own script averages over energy, so counts and shares are approximate.", "A shell's centre is the mean energy of the middle 80% of its filled states, over all its element's atoms, and its marks are the means around their 10% and 90% points. Its count includes its share of the bonds, so a formally empty shell has one too.", "In our tests against measurement (in arXiv:1505.05245 and arXiv:2007.11150), r²SCAN put the d states of Zn and Cd 1.6 to 3.2 eV too high.", "Energies are from the Fermi level, and states are counted down to −12 eV, or −17 for Zn 3d. A shell may have gaps between its marks, so its centre is a mean and needn't be a level. Weight in a distant band can pull a mark far out, and the centre too.", "Densities of states are of both spins, and are converged to about 5%, except beside narrow peaks and in dips. Those at the Fermi level are averaged over about 0.1 eV, so beside a steep edge they take in its tail.", "The rest of the states lies in shells that aren't named, such as most elements' outer s, or in no orbital, as between the atoms. Most metals' empty p shells aren't projected on, so their neighbours' counts and shares take in part of that weight.", "The remaining notes are on the crystal's structure and ground state.", "r²SCAN puts the magnetic metals Cr, Fe and Co too low in energy beside many of their compounds, so one that has been made can seem unstable, most of all where that element is among its competing phases.", "r²SCAN can give a metal moments that are too large, or that the real one lacks, and can choose the wrong order."], "structure": {"cell": {"a": 5.069, "b": 7.599, "c": 10.241}, "sites": [["Co", "4a", 0, 0, 0], ["Co", "8i", 0, 0, 0.2497], ["Zn", "4b", 0, 0, 0.5], ["Zn", "16j", 0.25, 0.25, 0.127]], "relaxed_in": "r²SCAN", "starting_structure": "a calculated one from the Alexandria database"}, "values": {"filled_shells": {"Co 3d": {"electrons_per_atom": 8.0, "centre_eV": -2.4, "lower_mark_eV": -4.2, "upper_mark_eV": -0.8}, "Zn 3d": {"electrons_per_atom": 10.0, "centre_eV": -7.85, "lower_mark_eV": -8.5, "upper_mark_eV": -7.2}}, "states_at_the_fermi_level_per_eV_per_atom": 0.43, "mean_states_per_eV_per_atom_in_ranges_from_the_fermi_level": {"−1.5 to 0 eV": 0.65, "−0.3 to 0 eV": 0.33, "0 to 0.3 eV": 0.49, "0 to 1.5 eV": 0.55}, "shares_at_the_fermi_level_percent": {"Co 3d": 70, "Zn 3d": 1, "the rest": 29}, "states_at_the_fermi_level_per_eV_per_atom_of_its_element": {"Co 3d": 0.8, "Zn 3d": 0.008}}, "ground_state": {"method": "r²SCAN", "program": "our DFT code", "energy_above_hull_meV_per_atom": 69, "magnetic_order": "antiferromagnetic"}, "notes_on_the_results": {"notes": ["Within 1.5 eV of the Fermi level the density of states, per eV and atom and averaged over about 0.1 eV, is highest (0.91) at −1.25 eV. Within 1.5 eV of the Fermi level it is lowest (0.27) at the upper end of that range."]}, "run_times": {"this_property": ["Our DFT code, r²SCAN single point with density of states (16 atoms, 320 k-points, 2,025-point k-mesh for the density of states, spin-polarised): 87 s on 16 vCPUs (Intel Xeon)."]}}